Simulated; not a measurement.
{"formula": "Ta14NbRh", "space_group": "Cmmm", "property": "electric field gradients and quadrupole couplings", "method": {"name": "r²SCAN", "program": "dft", "known_error": "In our tests on 74 crystals, 83 quadrupole couplings of various elements lay typically 10% from the measured ones, and within 25% four times in five, though small ones can be far off."}, "notes": ["The gradients are for atoms at rest. Vzz is the tensor's principal value of largest size. A coupling is the size of eQVzz/h, for the isotope's tabulated quadrupole moment Q (Stone, IAEA, INDC(NDS)-0833, 2021). A site's number counts its element's sites in the structure's order.", "Spin–orbit coupling is left out, which can move the gradients at and beside Ta. In our tests it moved some heavy elements' by next to nothing, and Bi's in Bi₂Se₃ by over half."], "caution": "Some of these results are doubtful; see the notes after them.", "values": {"sites": {"Ta1": {"Vzz_1e21_V_per_m2": -1.91, "asymmetry": 0.35, "isotope": "181Ta", "quadrupole_coupling_size_MHz": 146, "highest_NQR_line_MHz": 30.9}, "Ta2": {"Vzz_1e21_V_per_m2": null}, "Ta3": {"Vzz_1e21_V_per_m2": -2.55, "asymmetry": 0.23, "isotope": "181Ta", "quadrupole_coupling_size_MHz": 196, "highest_NQR_line_MHz": 41.7}, "Ta4": {"Vzz_1e21_V_per_m2": -3.4, "asymmetry": 0.88, "isotope": "181Ta", "quadrupole_coupling_size_MHz": 260, "highest_NQR_line_MHz": 51.1}, "Ta5": {"Vzz_1e21_V_per_m2": 13.2, "asymmetry": 0.02, "isotope": "181Ta", "quadrupole_coupling_size_MHz": 1014, "highest_NQR_line_MHz": 217}, "Ta6": {"Vzz_1e21_V_per_m2": 1.83, "asymmetry": 0.24, "isotope": "181Ta", "quadrupole_coupling_size_MHz": 140, "highest_NQR_line_MHz": 29.9}, "Nb": {"Vzz_1e21_V_per_m2": 8.57, "asymmetry": 0.36, "Vzz_axis": "along a", "isotope": "93Nb", "quadrupole_coupling_size_MHz": 66.3, "highest_NQR_line_MHz": 10.9}, "Rh": {"Vzz_1e21_V_per_m2": 1.78, "asymmetry": 0.53}}}, "structure": {"cell": {"a": 6.558, "b": 9.314, "c": 9.266}, "sites": [["Ta", "2a", 0, 0, 0], ["Ta", "2b", 0.5, 0, 0], ["Ta", "4e", 0.25, 0.25, 0], ["Ta", "4f", 0.25, 0.25, 0.5], ["Ta", "8n", 0, 0.2511, 0.2485], ["Ta", "8o", 0.2501, 0, 0.2556], ["Nb", "2c", 0.5, 0, 0.5], ["Rh", "2d", 0, 0, 0.5]], "relaxed_in": "r²SCAN", "starting_structure": "a calculated one from the Alexandria database"}, "ground_state": {"method": "r²SCAN", "program": "dft", "energy_above_hull_meV_per_atom": 15, "magnetic_order": "none"}, "notes_on_the_results": {"notes": ["In 10²¹ V/m², Vzz comes out as +0.98 (asymmetry 0.11) at Ta2. That isn't given as a value, since it changes much with the k-points.", "By Löwdin's projections, Nb's d orbitals hold 4.55 electrons, and dxy + dx²−y² − (dxz + dyz)/2 − dz² is −0.03, with z along the axis of Vzz. These counts move charge from anions to cations, so they compare only between sites with like neighbours, and to about 0.03 electron. A positive imbalance makes Vzz more positive, but uneven p orbitals, which aren't counted, often outweigh it.", "At Ta1, Ta3, Ta4, Ta5, Ta6 and Rh, a coarser mesh of k-points may change the gradient by up to a quarter, or by 0.04 × 10²¹ V/m² where it is small.", "Where the asymmetry is near 1, Vzz's sign and axis say little."]}, "run_times": {"this_property": ["r²SCAN single point with electric field gradients, 2 runs (16 atoms): 11 s (360 k-points) and 25 s (847 k-points) on 16 vCPUs (AMD EPYC).", "r²SCAN single point (16 atoms, 800 k-points): 45 s on 16 vCPUs (AMD EPYC).", "Together these used 22 vCPU-minutes."]}}